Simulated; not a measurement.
{"formula": "V3O4F2", "space_group": "P-1", "property": "band gap", "method": {"name": "HSE06, without phonons or spin–orbit coupling", "program": "dft", "known_error": "In our tests on seven magnetic oxides of Ti or V, HSE06's gap was 0.9 to 2.2 eV wider than the measured one."}, "notes": ["The least direct gap is taken within one spin.", "HSE06 can hold up moments and open a false gap in a compound that is really a metal, as many with one d electron or a mixed valence are.", "Coordinates of k are in the reciprocal axes of the conventional cell.", "The remaining notes are on the crystal's structure and ground state.", "r²SCAN+U can choose the wrong magnetic order, or give one to a crystal that really has none."], "caution": "The crystal's structure or ground state is in some doubt; see the notes after the results.", "structure": {"cell": {"a": 5.475, "b": 5.493, "c": 7.148, "alpha": 72.97, "beta": 72.11, "gamma": 72.35}, "sites": [["V", "1a", 0, 0, 0], ["V", "1b", 0, 0, 0.5], ["V", "2i", 0.2945, 0.3699, 0.1518], ["V", "2i", 0.3528, 0.3527, 0.6689], ["O", "2i", 0.0223, 0.6436, 0.1752], ["O", "2i", 0.1085, 0.1094, 0.1955], ["O", "2i", 0.3064, 0.7074, 0.5005], ["O", "2i", 0.4337, 0.439, 0.8747], ["F", "2i", 0.2332, 0.2465, 0.4601], ["F", "2i", 0.3778, 0.9584, 0.8249]], "relaxed_in": "r²SCAN+U (U = 1 eV on V)", "starting_structure": "a calculated one from the Materials Project"}, "values": {"band_gap_eV": 1.07, "gap_type": "indirect", "valence_top_at": "zone-boundary point k = (0.5, 0, 0.5)", "conduction_bottom_at": "Γ", "least_direct_gap_eV": 1.31, "least_direct_gap_at": "zone-boundary point k = (0.5, 0, 0.5)", "sizes_of_the_largest_moments_within_atomic_spheres_μB": {"V": 1.55}}, "ground_state": {"method": "r²SCAN+U", "program": "dft", "energy_above_hull_meV_per_atom": 12, "band_gap_eV": 0.0, "magnetic_order": "ferromagnetic"}, "notes_on_the_results": {"notes": ["Both edges belong to the majority spin.", "The structure was relaxed as a metal's, since r²SCAN+U leaves it no gap.", "The remaining notes are on the crystal's structure and ground state.", "Another structure of this formula, one from the Materials Project in space group Pmn2_1, lies 11 meV per atom below the crystal.", "The crystal comes out as a metal with its U, which suits insulators: a U favours moments, and an order of charges or orbitals that would open a gap can be missed."]}, "run_times": {"this_property": ["HSE06 single point with band energies, 2 runs (18 atoms, 90 k-points, bands at 8 k-points, spin-polarised): 1.9 min each on 16 vCPUs (AMD EPYC)."]}}